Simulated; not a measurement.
{"formula": "TlBa2LaSe4", "space_group": "P2/m", "property": "orbital make-up of the electronic states", "method": {"name": "r²SCAN+rVV10, with Löwdin's projections of the states", "program": "our DFT code", "known_error": "In our tests on 61 crystals, our DFT code and VASP agreed within 0.05 eV on a centre and 1 point on a share nine times in ten, but another choice of orbitals often changes a share by 10 to 60% of itself, and typically moves a centre by 0.1 eV, or by 0.3 for an early metal's d and 0.7 for a metal's p."}, "notes": ["Our DFT code projects the states on free atoms' orbitals, made orthogonal by Löwdin's method, and our own script averages over energy, so counts and shares are approximate.", "A shell's centre is the mean energy of the middle 80% of its filled states, over all its element's atoms, and its marks are the means around their 10% and 90% points. Its count includes its share of the bonds, so a formally empty shell has one too.", "The shares of the highest filled and the lowest empty state are means over any states that are degenerate with them. Those within 0.3 eV can differ, since a flatter band nearby can outweigh that state.", "The rest of the states lies in shells that aren't named, such as most elements' outer s, or in no orbital, as between the atoms. Most metals' empty p shells aren't projected on, so their neighbours' counts and shares take in part of that weight.", "The empty d shell of Ba is projected on for the shares, and not for the counts.", "The d shells of Ba and La are wide enough to take in part of the neighbours' states, so their weight in the filled states can be too high.", "The f shell of La is empty in the free atom, so its count is mixed in from other states, and its weight in the filled states depends much on the projection.", "These states are calculated without spin–orbit coupling, which would split Ba 5p, Se 4p and Tl 6p.", "The remaining notes are on the crystal's structure and ground state.", "Without spin–orbit coupling, a narrow gap in r²SCAN+rVV10 of a compound of Sb, Te, Hg or Tl can be too wide as well as too narrow."], "structure": {"cell": {"a": 7.742, "b": 4.558, "c": 8.007, "beta": 108.89}, "sites": [["Tl", "1a", 0, 0, 0], ["Ba", "1e", 0.5, 0.5, 0], ["Ba", "1g", 0.5, 0, 0.5], ["La", "1f", 0, 0.5, 0.5], ["Se", "2m", 0.2314, 0, 0.7302], ["Se", "2n", 0.2399, 0.5, 0.2691]], "relaxed_in": "r²SCAN+rVV10", "starting_structure": "a calculated one from the Alexandria database"}, "values": {"filled_shells": {"Tl 6s": {"electrons_per_atom": 1.9, "centre_eV": -4.17, "lower_mark_eV": -5.3, "upper_mark_eV": -0.5}, "Tl 6p": {"electrons_per_atom": 1.1, "centre_eV": null, "lower_mark_eV": null, "upper_mark_eV": -1.7}, "Ba 5p": {"electrons_per_atom": 6.0, "centre_eV": -13.1, "lower_mark_eV": -13.9, "upper_mark_eV": -11.6}, "La 5d": {"electrons_per_atom": 1.7, "centre_eV": null, "lower_mark_eV": null, "upper_mark_eV": -1.2}, "La 4f": {"electrons_per_atom": 0.2, "centre_eV": -1.75, "lower_mark_eV": -3.0, "upper_mark_eV": -0.9}, "Se 4p": {"electrons_per_atom": 5.0, "centre_eV": -2.12, "lower_mark_eV": -3.3, "upper_mark_eV": -1.1}}, "shares_within_0.3_eV_of_the_valence_band_top_percent": {"Se 4p": 63, "Tl 6s": 25, "Ba 5d": 5, "La 5d": 2, "La 4f": 2, "Tl 6p": 1, "the rest": 3}, "shares_within_0.3_eV_of_the_conduction_band_bottom_percent": {"La 5d": 48, "Ba 5d": 44, "Se 4p": 3, "La 4f": 2, "the rest": 3}, "shares_of_the_highest_filled_state_percent": {"Se 4p": 65, "Tl 6s": 27, "Ba 5d": 3, "La 4f": 2, "the rest": 3}, "shares_of_the_lowest_empty_state_percent": {"Ba 5d": 48, "La 5d": 47, "Se 4p": 1, "the rest": 3}}, "ground_state": {"method": "r²SCAN+rVV10", "program": "our DFT code", "energy_above_hull_meV_per_atom": 56, "magnetic_order": "none"}, "notes_on_the_results": {"notes": ["Part of Tl 6p lies far down, among the s bands, which pull its lower mark down to −12.4 eV, and can pull its centre too, which comes out at −3.80 eV, so neither is given as a value.", "Part of La 5d lies far down, among the s bands, which pull its lower mark down to −11.2 eV, and can pull its centre too, which comes out at −3.22 eV, so neither is given as a value.", "Energies are from the valence-band top, and states are counted down to −12 eV, or −17 for Tl 6s, Tl 6p, Ba 5p, La 5d and Se 4p. A shell may have gaps between its marks, so its centre is a mean and needn't be a level. Weight in a distant band can pull a mark far out, and the centre too.", "The highest energy at which Ba 5p holds most of the states is −12.45 eV, with no empty range between that and the next filled states."]}, "run_times": {"this_property": ["Our DFT code, r²SCAN+rVV10 single point with density of states, 2 runs (8 atoms, 112 k-points, 768-point k-mesh for the density of states): 38 to 40 s each on 16 vCPUs (Intel Xeon).", "Of these, the runs added for the analysis of the shells (methods run: r²SCAN+rVV10) used 10 vCPU-minutes.", "Of these, the runs added for the analysis of the band edges (methods run: r²SCAN+rVV10) used 11 vCPU-minutes.", "A calculation may also rest on runs that weren't added for it."]}}